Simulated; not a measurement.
{"material": "amorphous SiO₂/largely crystalline HfO₂ with an oxide layer of 50% Ta and 50% Y, at 3.6×10¹⁴ cations/cm²", "family": "thinner and thicker dipole layers between amorphous silica and largely crystalline hafnia", "design": {"dopant": "Y", "codopant": "Ta", "share": 50, "cations": 4}, "added_cations_1e14_per_cm2": {"Ta": 1.81, "Y": 1.81}, "method": "Learned potentials made this structure. NEP89 quenched the two films, and PET-MAD relaxed them, and then, with every mass set to 25 u, melted the middle of the stack at 5000 K, held it at 3200 K for 4.5 ps, cooled it to 1400 K in 9 ps and then to 100 K, and relaxed it. r²SCAN at 500 eV (PAW, Γ point, dipole correction) then relaxed it for up to 12 steps, towards 0.12 eV/Å. Atoms tagged 0 stayed where the potentials put them, and those tagged 2 moved as one body. The undoped stacks' and crystalline oxides' values were calculated beforehand in the DFT code, with the same PAW files. A threshold shift is the vacuum step of a blank, which is the same stack with a layer of HfO₂, less this stack's. The blank's layer has as many cations as this one. What HSE06 adds to the blank is taken from a blank with eight. No cell was tested for whether bonds still join the silica to the hafnia.", "check_against_measurements": "At this dose the method failed its check. With La, Al and Y, mean shifts from the blank were 0.165 V off, where predicting no shift gives 0.166, though the three came out in the measured order. From the stack with no layer, which wasn't the check's zero, they were 0.05 V off. The measured values were interpolated or scaled from other doses, and the other elements and quantities are unchecked at this one. Measured with Ta alone, in other stacks: about +0.1 V from a cap of unknown dose (Sato et al., VLSI Symposium 2008). Measured with Y alone, in other stacks: −0.14 V for 0.1 nm of its oxide, and −0.22 V for 0.7 nm (Zheng et al., IEEE Transactions on Electron Devices, 2022).", "limits": "There is no silicon channel, gate metal or fixed charge, and the layer was put at the interface by hand. The potentials have no explicit long-range electrostatics. PET-MAD's energies favour large dipoles more than r²SCAN's do, so it probably exaggerates differences between layers. The slab's free faces can set its gap. The melt's height is fixed by an assumed volume for each oxide, which the added thickness mostly repeats.", "note": "This is one small glass. Its step scatters from glass to glass by 0.6 to 1.2 V, depending on the layer, so only the mean of many is a prediction. A state's shares are as the DFT code divides it among the atoms, and another division would give other shares.", "zero_of_the_shifts": "The blank only adds HfO₂ to HfO₂, which should shift nothing, yet its vacuum step lies 0.21 ± 0.05 V from that of the stack with no layer, for an unknown cause. So the zero of these shifts is unsure by about that much, and those from the blank were mostly more negative than the measured ones. This layer's mean shift is negative from the blank and positive from the stack with no layer, so the calculation doesn't show which way it moves a threshold.", "threshold_shift_of_all_cells_V": {"mean": -0.13, "standard_error": 0.082, "cells": 127, "mean_from_the_stack_with_no_layer": 0.084}, "r2SCAN": {"vacuum_step_hafnia_less_silica_eV": -2.74, "slab_gap_eV": 3.162, "highest_filled_state_shares": {"O": 0.95, "Si": 0.03, "Hf": 0.0, "Ta": 0.0, "Y": 0.01}, "lowest_empty_state_shares": {"O": 0.39, "Si": 0.0, "Hf": 0.61, "Ta": 0.0, "Y": 0.0}, "threshold_shift_V": 1.23, "largest_force_left_eV_per_angstrom": 0.06, "dopants": {"Ta": {"effective_coordination_number": 4.93, "oxygen_bond_angstrom": 1.931, "share_of_its_oxygens_on_Si": 0.5, "share_of_its_oxygens_on_Hf": 0.4}, "Y": {"effective_coordination_number": 4.0, "oxygen_bond_angstrom": 2.155, "share_of_its_oxygens_on_Si": 0.38, "share_of_its_oxygens_on_Hf": 0.5}}, "Si_O_Si_bridges": 44, "oxygens_on_one_Si": 8, "O_O_bonds": 0}, "structure_from_the_learned_potentials": {"cell_angstrom": [10.5, 10.5, 28.0], "elements": "O O O O O O Si O Si Si Si O O O O O Si Si Si O O O O O O Si Si Si O O O Si O O O O Si O O O O Si O O O O Si Si O O Si Si O O Si O O O O O Si Si Si Si O O O Si O O O Si O O Hf O O Hf O Hf O O O Hf O Hf O O O O Hf O Hf Hf Hf Hf O O O O O O Hf O O O Hf O Hf O O O O Hf O O Hf Hf O O O Hf O O Hf O Hf O O O Hf Hf O O O Hf Hf O O O O Hf O O O O O Ta O Ta O O Y O O Y", "tags": "101110011011010001010010011000100001011110010000100011110011111001010101211122122221221112212111211211222111121122221212211221122111221221112221111111111111", "positions_angstrom": [[8.083, 2.804, 9.627], [5.072, 6.774, 6.439], [5.287, 6.389, 10.018], [4.739, 4.556, 12.581], [0.782, 8.203, 12.006], [7.881, 7.636, 6.101], [1.552, 8.604, 6.444], [7.458, 7.737, 10.819], [4.268, 5.176, 9.703], [4.148, 9.952, 6.276], [7.497, 0.897, 11.717], [3.637, 7.222, 12.65], [2.979, 3.093, 6.346], [3.208, 9.979, 12.557], [3.766, 5.393, 8.168], [9.77, 1.144, 8.533], [4.413, 2.364, 6.577], [6.665, 8.483, 12.047], [8.202, 1.289, 8.937], [3.044, 5.383, 10.756], [1.189, 4.68, 7.928], [5.832, 3.13, 6.269], [2.824, 8.434, 10.409], [2.469, 7.542, 7.308], [9.342, 5.638, 5.38], [3.45, 5.611, 12.312], [3.692, 8.626, 11.751], [9.357, 4.074, 5.827], [6.7, 7.83, 8.293], [0.802, 9.751, 7.307], [0.897, 6.871, 9.7], [0.252, 5.694, 8.789], [4.373, 0.968, 5.729], [9.897, 6.681, 7.788], [2.63, 5.498, 5.845], [7.542, 5.484, 9.336], [3.447, 0.871, 8.73], [6.308, 2.093, 11.873], [0.594, 9.67, 9.778], [4.916, 3.724, 10.179], [8.107, 4.462, 11.676], [7.42, 2.819, 6.549], [1.883, 1.278, 8.547], [3.757, 2.228, 12.325], [0.444, 3.66, 5.739], [4.423, 2.023, 8.166], [1.805, 4.212, 6.471], [0.62, 0.262, 8.547], [7.207, 9.963, 12.466], [3.784, 10.035, 7.869], [9.432, 7.019, 6.248], [6.34, 7.835, 6.715], [5.231, 8.823, 11.385], [9.943, 4.704, 9.762], [6.785, 6.881, 9.62], [2.242, 5.268, 13.31], [8.34, 2.939, 5.141], [7.462, 1.465, 7.482], [7.492, 5.009, 14.22], [3.542, 0.723, 10.331], [2.878, 0.922, 11.831], [8.407, 4.319, 10.084], [8.729, 4.849, 13.134], [3.541, 6.37, 6.894], [8.438, 3.956, 7.225], [7.568, 0.399, 10.11], [2.795, 9.296, 5.571], [5.009, 3.107, 11.717], [5.598, 9.187, 6.151], [1.302, 1.259, 12.041], [0.24, 7.899, 5.704], [1.18, 8.287, 10.469], [7.8, 3.113, 20.841], [8.859, 3.183, 17.075], [2.598, 6.615, 18.787], [9.52, 6.209, 13.194], [7.799, 10.114, 20.841], [3.961, 1.36, 21.338], [1.328, 8.121, 18.44], [1.295, 6.609, 22.433], [7.843, 1.362, 22.798], [10.327, 6.611, 21.039], [10.326, 3.11, 21.041], [7.59, 3.116, 18.718], [2.59, 4.859, 22.809], [1.296, 3.109, 22.434], [3.979, 6.642, 17.369], [6.493, 8.203, 18.575], [8.881, 1.354, 19.044], [7.843, 4.861, 22.796], [6.55, 3.108, 22.428], [3.736, 8.416, 19.226], [9.213, 4.86, 21.326], [2.38, 3.272, 18.73], [5.124, 4.836, 17.404], [7.571, 10.082, 18.71], [0.149, 1.359, 22.854], [3.782, 4.807, 19.187], [8.934, 8.401, 19.194], [5.403, 1.358, 22.859], [9.868, 1.117, 15.042], [6.302, 1.379, 19.169], [1.296, 10.108, 22.434], [0.149, 4.86, 22.855], [2.549, 6.613, 20.852], [6.758, 6.063, 16.73], [10.266, 4.705, 17.316], [8.991, 4.784, 19.177], [10.215, 8.54, 17.228], [10.326, 10.109, 21.042], [8.92, 1.384, 12.29], [0.421, 8.286, 15.515], [5.074, 10.109, 21.046], [6.55, 6.608, 22.427], [2.59, 1.362, 22.81], [5.402, 8.358, 22.859], [4.989, 8.549, 17.265], [9.213, 1.36, 21.326], [1.559, 2.362, 14.393], [2.548, 3.114, 20.85], [7.8, 6.613, 20.841], [7.79, 6.559, 18.64], [4.783, 5.142, 15.29], [2.591, 8.362, 22.808], [3.962, 8.359, 21.336], [6.478, 4.913, 18.933], [2.372, 9.962, 18.724], [5.403, 4.859, 22.859], [7.842, 8.361, 22.795], [1.276, 5.065, 18.678], [4.984, 1.389, 17.692], [9.888, 1.34, 17.003], [0.148, 8.358, 22.856], [5.074, 3.109, 21.046], [6.127, 3.001, 17.207], [6.55, 10.108, 22.428], [9.214, 8.359, 21.325], [9.374, 6.6, 17.323], [6.138, 10.331, 17.195], [0.751, 10.489, 17.738], [5.074, 6.608, 21.044], [3.961, 4.859, 21.337], [2.548, 10.115, 20.852], [3.61, 3.216, 17.112], [0.816, 2.742, 17.648], [6.563, 7.405, 13.266], [8.794, 10.041, 17.102], [0.001, 1.901, 13.432], [5.502, 7.985, 15.509], [6.212, 6.301, 14.838], [9.756, 3.63, 13.546], [3.652, 10.159, 17.215], [2.612, 4.002, 15.022], [0.978, 5.13, 15.857], [3.404, 1.397, 19.134], [0.802, 7.041, 13.768]]}, "structure_after_r2SCAN": {"cell_angstrom": [10.5, 10.5, 28.0], "elements": "O O O O O O Si O Si Si Si O O O O O Si Si Si O O O O O O Si Si Si O O O Si O O O O Si O O O O Si O O O O Si Si O O Si Si O O Si O O O O O Si Si Si Si O O O Si O O O Si O O Hf O O Hf O Hf O O O Hf O Hf O O O O Hf O Hf Hf Hf Hf O O O O O O Hf O O O Hf O Hf O O O O Hf O O Hf Hf O O O Hf O O Hf O Hf O O O Hf Hf O O O Hf Hf O O O O Hf O O O O O Ta O Ta O O Y O O Y", "tags": "101110011011010001010010011000100001011110010000100011110011111001010101211122122221221112212111211211222111121122221212211221122111221221112221111111111111", "positions_angstrom": [[8.082, 2.795, 9.626], [5.072, 6.774, 6.439], [5.333, 6.367, 10.024], [4.796, 4.573, 12.53], [0.853, 8.197, 11.99], [7.881, 7.636, 6.101], [1.552, 8.604, 6.444], [7.52, 7.753, 10.748], [4.306, 5.17, 9.676], [4.148, 9.952, 6.276], [7.483, 0.874, 11.674], [3.7, 7.222, 12.61], [2.979, 3.093, 6.346], [3.273, 9.989, 12.542], [3.766, 5.393, 8.168], [9.77, 1.144, 8.533], [4.413, 2.364, 6.577], [6.708, 8.476, 11.963], [8.202, 1.289, 8.937], [3.077, 5.387, 10.715], [1.189, 4.68, 7.928], [5.832, 3.13, 6.269], [2.858, 8.444, 10.383], [2.469, 7.542, 7.308], [9.342, 5.638, 5.38], [3.501, 5.623, 12.252], [3.732, 8.634, 11.717], [9.357, 4.074, 5.827], [6.7, 7.83, 8.293], [0.802, 9.751, 7.307], [0.915, 6.87, 9.691], [0.252, 5.694, 8.789], [4.373, 0.968, 5.729], [9.897, 6.681, 7.788], [2.63, 5.498, 5.845], [7.565, 5.474, 9.278], [3.447, 0.871, 8.73], [6.307, 2.067, 11.86], [0.613, 9.674, 9.782], [4.934, 3.706, 10.15], [8.089, 4.465, 11.624], [7.42, 2.819, 6.549], [1.883, 1.278, 8.547], [3.768, 2.256, 12.33], [0.444, 3.66, 5.739], [4.423, 2.023, 8.166], [1.805, 4.212, 6.471], [0.62, 0.262, 8.547], [7.228, 9.946, 12.447], [3.784, 10.035, 7.869], [9.432, 7.019, 6.248], [6.34, 7.835, 6.715], [5.267, 8.829, 11.329], [9.96, 4.695, 9.771], [6.817, 6.868, 9.588], [2.28, 5.245, 13.215], [8.34, 2.939, 5.141], [7.462, 1.465, 7.482], [7.513, 4.91, 14.147], [3.588, 0.735, 10.328], [2.921, 0.923, 11.812], [8.416, 4.315, 10.038], [8.75, 4.82, 13.062], [3.541, 6.37, 6.894], [8.438, 3.956, 7.225], [7.543, 0.381, 10.081], [2.795, 9.296, 5.571], [5.035, 3.106, 11.684], [5.598, 9.187, 6.151], [1.339, 1.253, 11.978], [0.24, 7.899, 5.704], [1.214, 8.286, 10.442], [7.81, 3.112, 20.624], [8.882, 3.185, 16.866], [2.609, 6.623, 18.572], [9.516, 6.192, 13.169], [7.809, 10.114, 20.625], [3.971, 1.359, 21.122], [1.345, 8.134, 18.279], [1.306, 6.608, 22.217], [7.853, 1.361, 22.582], [10.338, 6.61, 20.823], [10.337, 3.11, 20.825], [7.612, 3.119, 18.497], [2.6, 4.858, 22.593], [1.306, 3.108, 22.217], [3.989, 6.642, 17.164], [6.512, 8.198, 18.343], [8.901, 1.361, 18.839], [7.853, 4.86, 22.58], [6.56, 3.107, 22.211], [3.764, 8.415, 19.015], [9.223, 4.859, 21.109], [2.399, 3.274, 18.526], [5.134, 4.832, 17.223], [7.573, 10.072, 18.489], [0.16, 1.358, 22.637], [3.802, 4.81, 18.981], [8.94, 8.398, 18.994], [5.414, 1.357, 22.643], [9.787, 1.04, 14.874], [6.317, 1.372, 18.948], [1.306, 10.107, 22.217], [0.159, 4.86, 22.639], [2.56, 6.612, 20.636], [6.783, 6.063, 16.554], [10.298, 4.707, 17.121], [9.013, 4.777, 18.968], [10.241, 8.552, 17.069], [10.336, 10.108, 20.826], [8.924, 1.373, 12.196], [0.533, 8.301, 15.405], [5.084, 10.108, 20.83], [6.56, 6.607, 22.21], [2.601, 1.362, 22.594], [5.413, 8.357, 22.642], [5.003, 8.546, 17.034], [9.223, 1.359, 21.11], [1.513, 2.253, 14.403], [2.558, 3.113, 20.634], [7.811, 6.612, 20.624], [7.805, 6.555, 18.421], [4.787, 5.101, 15.142], [2.601, 8.361, 22.591], [3.972, 8.358, 21.12], [6.499, 4.914, 18.743], [2.404, 9.965, 18.507], [5.413, 4.858, 22.642], [7.852, 8.36, 22.579], [1.3, 5.067, 18.485], [5.008, 1.384, 17.469], [9.912, 1.343, 16.818], [0.159, 8.357, 22.639], [5.084, 3.108, 20.83], [6.142, 3.008, 17.011], [6.56, 10.107, 22.212], [9.224, 8.358, 21.109], [9.408, 6.599, 17.132], [6.151, 10.324, 16.979], [0.768, 10.498, 17.563], [5.085, 6.607, 20.828], [3.971, 4.858, 21.121], [2.558, 10.114, 20.635], [3.624, 3.216, 16.917], [0.826, 2.746, 17.48], [6.627, 7.334, 13.12], [8.812, 10.044, 16.917], [-0.007, 1.855, 13.322], [5.496, 7.943, 15.298], [6.228, 6.242, 14.659], [9.808, 3.607, 13.43], [3.661, 10.148, 16.994], [2.636, 3.91, 14.851], [1.043, 5.128, 15.697], [3.437, 1.396, 18.924], [0.834, 6.993, 13.71]]}, "run_times": ["melt and quench of 2 cells with the learned potential PET-MAD, 64 runs (156 atoms): 2,221 to 5,518 s each on 4 vCPUs (AMD EPYC, Intel Xeon).", "r²SCAN relaxation, 127 runs (156 atoms): 96 to 543 s each on 16 vCPUs (AMD EPYC, Intel Xeon).", "HSE06 single point, 4 runs (156 atoms): 345 to 803 s each on 16 vCPUs (AMD EPYC, Intel Xeon)."]}